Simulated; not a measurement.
{"formula": "Ag2SO4", "space_group": "I-42m", "property": "lattice thermal conductivity", "of": {"temperature_K": 300}, "method": {"name": "the phonons' Boltzmann equation with three-phonon, four-phonon and isotope scattering, and wave-like tunnelling between branches, on forces from r²SCAN", "program": "The DFT code, phono3py 4.13 and FourPhonon 1.3, with our own scripts for the force constants", "known_error": "In our tests near 300 K, some in PBEsol, crystals that were too anharmonic for this method or had imaginary modes came out at 0.3 to 4 times the measured value."}, "notes": ["The crystal is taken as perfectly ordered, and any mixing of its elements on one kind of site, as in a solid solution, would usually lower the conductivity, and greatly if their masses differ widely.", "Wavevectors q are in the reciprocal axes of the conventional cell.", "The remaining notes are on the crystal's structure and ground state.", "r²SCAN puts Cu's and Ag's filled d levels too high, so such a compound's gap is typically 0.8 to 1.5 eV too narrow, and can close."], "caution": "Some of these results are doubtful; see the notes after them.", "values": {"conductivity_W_per_m_K": null}, "structure": {"cell": {"a": 5.953, "c": 5.959}, "sites": [["Ag", "4d", 0, 0.5, 0.25], ["S", "2a", 0, 0, 0], ["O", "8i", 0.1459, 0.1459, 0.141]], "relaxed_in": "r²SCAN", "starting_structure": "a calculated one from the Alexandria database"}, "ground_state": {"method": "r²SCAN", "program": "dft", "energy_above_hull_meV_per_atom": 26, "magnetic_order": "none"}, "notes_on_the_results": {"notes": ["The conductivity isn't settled, since at 300 K the calculated widths of its phonons are on average 42.4% of their frequencies, counting none as over 100%, and we trust this perturbation theory only up to 8%. Without four-phonon scattering, whose calculated rates are unsure once they are so high, the mean width would be 9.7%. The fitted force constants give no imaginary phonon.", "The solution itself came to 0.83 W/(m K), as a mean over directions. That and the figures below may be far off, and count as no values. In our tests, crystals that were too anharmonic mostly came out at 0.4 to 0.9 times their measured conductivities, but CuI at 4 times. The force constants were fitted to the forces in 148 randomly displaced supercells, with Born charges found by perturbation theory with r²SCAN.", "By direction, the solution came to 0.90 W/(m K) in the plane of a and b, and 0.67 along c.", "The heat capacity is 2.00 MJ/(m³ K). In displacements as large as classical thermal motion's, the cubic forces are 14% of the harmonic ones. The strongest bonds set that figure, which says little of a loosely held atom. Over all the modes, most of which carry little heat, the phonons' widths are on average 42.4% of their frequencies, and would be 9.7% without four-phonon scattering. Four-phonon collisions make 47% of the scattering of those that carry the heat.", "Half of the heat is carried by phonons below 36 cm⁻¹, and nine tenths below 216, in a spectrum that reaches 1122 and whose widest gap runs from 621 to 949. Half is carried by free paths of over 1.3 nm, in modes that hold 2.3% of the heat capacity. Half is carried by phonons that are faster than 1.5 km/s, and half by those that live longer than 0.73 ps. These medians follow whichever modes still carry the heat, so more scattering can raise them.", "By frequency, in steps of 50 cm⁻¹ from zero, the shares of the heat are 65, 9, 7, 7, 6 and 2%, with 4% above 300. By branch, counted from the lowest at each wavevector, the first 6 carry 27, 22, 18, 2, 1 and 1%, and the other 15 together 30%.", "These are the 8 modes with the largest shares of the heat on this mesh of 1,458 wavevectors, each with its number of equivalent wavevectors, its frequency, speed and lifetime, and their joint share: branch 3 at q = (1/9, 0, 1/9), ×8, 33 cm⁻¹, 4.2 km/s, 2.1 ps, 5.8%; branch 1 at q = (1/9, 0, 0), ×4, 3 cm⁻¹, 1.5 km/s, 20 ps, 3.9%; branch 3 at q = (1/9, 0, 0), ×4, 30 cm⁻¹, 4.7 km/s, 1.9 ps, 3.7%; branch 2 at q = (1/9, 0, 0), ×4, 7 cm⁻¹, 0.89 km/s, 33 ps, 2.3%; branch 1 at q = (1/9, 0, 1/9), ×8, 11 cm⁻¹, 1.3 km/s, 7.2 ps, 1.9%; branch 3 at q = (1/9, 1/9, 0), ×4, 38 cm⁻¹, 3.9 km/s, 1.4 ps, 1.6%; branch 1 at q = (1/9, 1/9, 0), ×4, 12 cm⁻¹, 1.1 km/s, 14 ps, 1.4%; branch 3 at q = (0, 0, 1/9), ×2, 18 cm⁻¹, 2.8 km/s, 3.6 ps, 1.3%. The modes nearest Γ also stand for the longer waves that the mesh misses, so their shares, and those of the lowest frequencies, depend on the mesh. The four-phonon rates are sampled at random, so the lifetime and share of a mode that is scattered mostly that way can be far off.", "It would be 46% higher without four-phonon scattering, the same with one isotope of each element, and the same by relaxation times. Tunnelling between modes gives 73% of it, or 0.60 W/(m K), which is left out of the shares of the heat above. Our own correction for the longest sound waves, which phono3py's mesh samples poorly, gives 3% of the conductivity. In grains of 100 nm, whose walls scatter every phonon, it is 0.81 W/(m K), or 98% as much. That includes 0.60 W/(m K) of tunnelling, which was calculated again with the walls' scattering added to the modes' widths. Of the heat in those grains, tunnelling aside, half is carried below 36 cm⁻¹ and nine tenths below 219, and the lowest three branches carry 65%. With tunnelling, the conductivity within such a grain is 0.89 W/(m K) along a, 0.89 along b and 0.66 along c. Tunnelling isn't calculated again for the mean values without four-phonon scattering and with one isotope of each element, but is held at 0.60 W/(m K).", "By the fitted force constants, the lowest optical mode at Γ is 49 cm⁻¹, moving the atoms mostly along c, with 49% of its kinetic energy on O, 31% on Ag and 20% on S; and the lowest mode of the waves that double the cell, at the zone-boundary point q = (0, 0, 1), is 22 cm⁻¹, moving the atoms mostly along c, with 100% of its kinetic energy on Ag. Under 40 cm⁻¹ the fit can be off by tens of cm⁻¹, and can hide a weak instability. A mode can be low because its atoms are heavy, so these shares needn't show which atom is held most loosely.", "At 300 K its phonons are strongly damped. Heat then also shifts their frequencies, which is left out, and can change the value by a third or more. The widths and the four-phonon share may be too high, and the conductivity too low, since the crystal has stiff bonds, with phonons up to 1122 cm⁻¹, and where such bonds swing, as in a molecular ion, this method can overstate four-phonon scattering.", "A separate calculation of its harmonic spectrum, by frozen waves, found no imaginary mode at its own wavevectors.", "The remaining notes are on the crystal's structure and ground state.", "The crystal lies 26 meV per atom above another structure of this formula, one from the Materials Project in space group Fddd."]}, "run_times": {"this_property": ["Drawing of randomly displaced supercells: 1 s on 4 vCPUs (AMD EPYC).", "r²SCAN single point, 122 runs: from 7 s (21 atoms, 16 k-points) to 24 s (35 atoms, 12 k-points) on 4 vCPUs (AMD EPYC), summing to 29 min.", "r²SCAN single point, 30 runs (35 atoms): from 7 s (16 k-points) to 17 s (36 k-points) on 16 vCPUs (AMD EPYC), summing to 4.8 min.", "r²SCAN DFPT permittivity and Born charges with their ground state (7 atoms, 192 k-points, further k-points of its own for the field's response): 28 s on 4 vCPUs (AMD EPYC).", "phono3py and FourPhonon, phonon Boltzmann transport with three-phonon scattering and randomly sampled four-phonon processes, after a fit of force constants to given forces (7 atoms, 1,458 three-phonon q-points): 3.8 min on 16 vCPUs (AMD EPYC).", "Together these used 4.2 vCPU-hours."]}}